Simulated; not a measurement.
{"formula": "Cs3Y2USe6", "space_group": "C2/m", "property": "band gap", "method": {"name": "HSE06, without phonons or spin–orbit coupling", "program": "dft", "known_error": "We have no test on such magnets, and in our tests on four magnetic dioxides of actinides HSE06 missed the measured gap by 0.3 eV on average."}, "notes": ["Whether the gap is direct is judged in the zone of the magnetic cell, which is twice as large as the crystal's primitive cell and folds its bands.", "HSE06 with spin–orbit coupling isn't set up here for magnets.", "Spin–orbit coupling, which is left out, splits a partly filled f shell, and may change this gap markedly.", "The remaining notes are on the crystal's structure and ground state.", "A partly filled 5f shell has several states in r²SCAN, and a calculation can end in one that is up to 0.1 eV per atom above the lowest, with another gap and another ranking of the magnetic orders.", "The ground state's moments on uranium are the spins alone, without the orbital moments that spin–orbit coupling brings. The real moments on uranium, and their order, may be quite different, or they may vanish.", "r²SCAN puts the filled 5f levels of uranium too high and the empty ones too low, so the real gap may be much wider than r²SCAN's.", "The ground state's band edges weren't searched for again with spin–orbit coupling, so its gap with that may be too wide. The ground state's two gaps alone don't show whether spin–orbit coupling has inverted the bands.", "r²SCAN+rVV10 can choose the wrong magnetic order, or give one to a crystal that really has none."], "values": {"band_gap_eV": 1.22, "gap_type": "direct", "least_direct_gap_eV": 1.22, "band_gap_with_spin_orbit_eV": null}, "structure": {"cell": {"a": 7.387, "b": 12.794, "c": 8.676, "beta": 106.49}, "sites": [["Cs", "2a", 0, 0, 0], ["Cs", "4g", 0, 0.3345, 0], ["Y", "4h", 0, 0.1668, 0.5], ["U", "2d", 0, 0.5, 0.5], ["Se", "4i", 0.2221, 0, 0.6879], ["Se", "8j", 0.2332, 0.3297, 0.6886]], "relaxed_in": "r²SCAN+rVV10", "starting_structure": "a calculated one from the Alexandria database"}, "ground_state": {"method": "r²SCAN+rVV10", "program": "dft", "energy_above_hull_meV_per_atom": 3, "band_gap_eV": 0.23, "band_gap_with_spin_orbit_eV": 0.1, "magnetic_order": "antiferromagnetic"}, "run_times": {"this_property": ["HSE06 single point with band energies, 2 runs (24 atoms, 12 k-points, bands at 7 k-points, spin-polarised): 58 to 62 min each on 32 vCPUs (Intel Xeon).", "PBEsol+U single point, with its SCF unconverged (24 atoms, 4 k-points, spin-polarised): 6.9 min on 4 vCPUs (Intel Xeon).", "PBEsol+U single point, 2 runs (24 atoms, 4 k-points, spin-polarised): 42 s to 14 min each on 4 vCPUs (Intel Xeon).", "PBEsol+U search for the lowest filling of the orbitals (24 atoms, 4 k-points, spin-polarised, light settings): 18 min on 4 vCPUs (Intel Xeon).", "Together these used 67 vCPU-hours."]}}